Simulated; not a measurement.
{"formula": "BaSrNiGe", "space_group": "R3m", "property": "electric field gradients and quadrupole couplings", "method": {"name": "r²SCAN+rVV10", "program": "our DFT code", "known_error": "In our tests on 74 crystals, 83 quadrupole couplings of various elements lay typically 10% from the measured ones, and within 25% four times in five, though small ones can be far off."}, "notes": ["The gradients are for atoms at rest. Vzz is the tensor's principal value of largest size. A coupling is the size of eQVzz/h, for the isotope's tabulated quadrupole moment Q (Stone, IAEA, INDC(NDS)-0833, 2021).", "The gradient at Ni is less sure than the known error says. In our repeats of gradients over 0.3 × 10²¹ V/m² that passed our other checks, our DFT code's and VASP's sizes differed by over a quarter at 17 of 48 sites of Ni and 12 of 44 of Ir, against 4% of all others."], "caution": "Some of these results are doubtful; see the notes after them.", "values": {"sites": {"Ba": {"Vzz_1e21_V_per_m2": -8.85, "asymmetry": 0.0, "Vzz_axis": "along c", "isotope": "137Ba", "quadrupole_coupling_size_MHz": 50.5, "highest_NQR_line_MHz": 25.3}, "Sr": {"Vzz_1e21_V_per_m2": -0.54, "asymmetry": 0.0, "isotope": "87Sr", "quadrupole_coupling_size_MHz": 4.02, "highest_NQR_line_MHz": 0.67}, "Ni": {"Vzz_1e21_V_per_m2": 3.53, "asymmetry": 0.0, "isotope": "61Ni", "quadrupole_coupling_size_MHz": 13.8, "highest_NQR_line_MHz": 6.92}, "Ge": {"Vzz_1e21_V_per_m2": 1.31, "asymmetry": 0.0, "isotope": "73Ge", "quadrupole_coupling_size_MHz": 6.22, "highest_NQR_line_MHz": 1.04}}}, "structure": {"cell": {"a": 4.247, "c": 25.403}, "sites": [["Ba", "3a", 0, 0, 0], ["Sr", "3a", 0, 0, 0.164], ["Ni", "3a", 0, 0, 0.7511], ["Ge", "3a", 0, 0, 0.419]], "relaxed_in": "r²SCAN+rVV10", "starting_structure": "a calculated one from the Alexandria database"}, "ground_state": {"method": "r²SCAN+rVV10", "program": "our DFT code", "energy_above_hull_meV_per_atom": 116, "magnetic_order": "none"}, "notes_on_the_results": {"notes": ["At Sr, Ni and Ge, a coarser mesh of k-points may change the gradient by up to a quarter, or by 0.04 × 10²¹ V/m² where it is small."]}, "run_times": {"this_property": ["Our DFT code, r²SCAN+rVV10 single point with electric field gradients, 2 runs (4 atoms): 14 s (3,200 k-points) and 31 s (8,788 k-points) on 16 vCPUs."]}}